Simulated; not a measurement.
{"property": "migration barrier of a dopant or an impurity", "host": "Al2O3", "host_structure": "corundum", "guest": "Na", "defect": "interstitial Na", "charge": 1, "unpaired_electrons": 0, "choice_of_charge": "Only this charge was tried. It needn't be the stable one at a given Fermi level.", "definition": "The highest point of the lowest path that was found on which the guest can travel without end in at least one direction, counted from the defect's lowest form (a form is a relaxed local minimum), at a fixed charge and spin. As for diffusion in equilibrium, the path needn't pass through that form, though a guest that starts there has to get out of it first. The guest may take a host atom's site while that atom stays beside it (within 3.3 Å for the lowest form, unless the path has a lower one, and about 4.7 Å on the way, or 0.3 Å more in the larger cell). It leaves out the energy to form the defect, and any trapping at others.", "method": "Plane-wave PAW DFT in our DFT code, on the host's r²SCAN lattice, with the supercell fixed and all atoms free. Forms were relaxed from many starts and joined by climbing-image elastic bands, in r²SCAN at 420 eV, in 80 sites with one mean-value k-point. The search then went on from its low forms and hops in 270 sites with the Γ point. In all it took 78 relaxations and 63 bands in r²SCAN. r²SCAN's barrier is from single points on the deciding structures, at 520 eV with one mean-value k-point. HSE06's adds to each of those the change from r²SCAN to HSE06 in the 80-site cell, where both relaxed the forms and the bands. HSE06 had no search of its own. The barrier has no spin polarisation. Single points at 420 eV, with the searches' k-points, then tested the lowest form and the highest saddle against r²SCAN's triplet and, if that lay under 2.5 eV above, against a start with opposite spins. Warnings about magnetism can come from those. A charged cell has a uniform background, and no correction, which would nearly cancel in a barrier. There is no zero-point, thermal, spin–orbit or added dispersion term.", "known_errors": "Against measured barriers of interstitials, r²SCAN missed 13 in covalent semiconductors, mostly silicon, by 0.11 eV on average (at worst 0.75 too low); 5 of H, Li and He in TiO₂, SnO₂ and In₂O₃ by 0.42 eV on average (at worst 1.15 too low); and 10 loosely measured ones, most in nitrides, by 0.43 eV on average (at worst 1.15 too low). HSE06 did about as well. None was of a halogen or in HfO₂, ZrO₂ or Al₂O₃, and a measured barrier can include trapping or be along a harder direction. The search can miss a lower form or path. A second one, with other random starts and twice the effort, moved 3 of 97 barriers by over 0.1 eV. VASP, on the same structures, came within 0.02 eV of 18 r²SCAN barriers of closed-shell defects in hosts with a gap, on average, and 0.11 at worst.", "migration_barrier_eV": {"r2SCAN": 2.71, "HSE06": 2.59}, "r2SCAN_barrier_is_for_travel": "within the (0 0 1) plane", "directions": {"about": "These are r²SCAN's as relaxed, and those by extent count from form A. Directions and planes are in the conventional cell, and stand for their equivalents, which together may span more dimensions than one path does. All but the lowest had a lighter search, and so are upper bounds.", "r2SCAN_barriers_by_extent_of_travel_eV": {"within the (0 0 1) plane": 2.71, "in all three dimensions": 4.26}}, "path": {"about": "Structures and energies here are r²SCAN's as relaxed, before the final single points, and energies count from form A. A letter stands for all of a form's copies by symmetry, and a hop may be taken either way. Up to five of the lowest forms are listed, with those on the path. Other atoms than those named may lie well off their sites.", "forms": {"A": {"r2SCAN_energy_eV": 0.0, "is": "Na between the sites. Nearest to the guest are 6 O at 2.03 Å and 2 Al at 2.21 Å."}, "B": {"r2SCAN_energy_eV": 0.9, "is": "Na 0.3 Å from a site of Al, with a displaced Al atom 2.2 Å from it. Nearest to the guest are 6 O at 2.00 to 2.11 Å, 1 Al at 2.19 Å and 1 Al at 2.39 Å."}, "C": {"r2SCAN_energy_eV": 1.35, "is": "Na on a site of Al, with a displaced Al atom 2.8 Å from it. Nearest to the guest are 6 O at 2.00 to 2.29 Å."}, "D": {"r2SCAN_energy_eV": 1.78, "is": "Na between the sites. Nearest to the guest are 6 O at 2.00 to 2.10 Å and 2 Al at 2.22 to 2.23 Å."}, "E": {"r2SCAN_energy_eV": 2.16, "is": "Na 0.3 Å from a site of Al, with a displaced Al atom 2.2 Å from it. Nearest to the guest are 6 O at 1.95 to 2.13 Å, 1 Al at 2.22 Å and 1 Al at 2.43 Å."}}, "hops": [{"hop": 1, "between": ["A", "D"], "largest_moves": "Al by 1.5 Å", "r2SCAN_energies_along_it_eV": [0.0, 0.43, 1.49, 1.94, 1.78]}, {"hop": 2, "between": ["D", "B"], "largest_moves": "Na by 2.6 Å", "r2SCAN_energies_along_it_eV": [1.78, 2.31, 2.71, 2.52, 1.86, 1.14, 0.9], "is_the_highest": true}], "a_sequence_of_hops_that_repeats": [1, 2, 2, 1], "at_the_highest_saddle": "Nearest to the guest are 2 O at 1.84 to 1.86 Å and 3 O at 2.22 to 2.30 Å."}, "r2SCAN_as_relaxed_by_sites_in_the_supercell_eV": {"80": 2.62, "270": 2.71, "80, for the larger cell's form and saddle": 2.62}, "structures": {"about": "The cells are the host's r²SCAN ones. The atoms are those within 4.5 Å of the guest, in Å from it, as r²SCAN relaxed them. The saddle needn't lie beside the lowest form.", "space_group": "R-3c (167)", "conventional_cell_ang": [[4.759, 0.0, 0.0], [-2.379, 4.121, 0.0], [0.0, 0.0, 12.995]], "supercell_ang": [[-7.138, -12.364, 0.0], [-7.138, 12.364, 0.0], [0.0, -8.242, -12.995]], "lowest_form": ["Na 0.00 0.00 0.00", "O -0.90 1.40 1.16", "O -1.66 -0.08 -1.16", "O -0.76 -1.48 1.16", "O 0.76 1.48 -1.16", "O 1.66 0.08 1.16", "O 0.90 -1.40 -1.16", "Al 0.00 0.00 2.21", "Al 0.00 0.00 -2.21", "Al -0.01 2.80 0.25", "Al -2.42 -1.41 0.25", "Al -2.43 1.39 -0.25", "Al 2.42 1.41 -0.25", "Al 0.01 -2.80 -0.25", "Al 2.43 -1.39 0.25", "O -3.09 0.11 1.07", "O -1.45 2.74 -1.07", "O -1.65 -2.62 -1.07", "O 1.65 2.62 1.07", "O 1.45 -2.74 1.07", "O 3.09 -0.11 -1.07", "O -1.47 0.02 3.32", "O 0.75 1.26 3.32", "O 0.72 -1.28 3.32", "O -0.75 -1.26 -3.32", "O -0.72 1.28 -3.32", "O 1.47 -0.02 -3.32", "Al -2.39 1.39 2.42", "Al -2.40 -1.37 -2.42", "Al -0.01 -2.76 2.42", "Al 0.01 2.76 -2.42", "Al 2.40 1.37 2.42", "Al 2.39 -1.39 -2.42", "O -3.11 2.64 1.08", "O -3.84 -1.37 -1.08", "O 0.73 4.01 -1.08", "O -0.73 -4.01 1.08", "O 3.84 1.37 1.08", "O 3.11 -2.64 -1.08", "O -4.05 1.48 -1.09", "O -0.74 4.25 1.09", "O -3.31 -2.76 1.09", "O 3.31 2.76 -1.09", "O 0.74 -4.25 -1.09", "O 4.05 -1.48 1.09"], "highest_saddle": ["Na 0.00 0.00 0.00", "O -0.65 -0.78 -1.54", "O 0.41 1.07 1.46", "O 0.31 -1.99 0.94", "O 1.73 0.84 -1.18", "O -1.98 -0.54 1.04", "Al 1.15 -0.54 2.05", "Al -1.43 -2.01 0.16", "O -0.42 2.12 -1.24", "Al 1.08 2.25 0.27", "Al 1.12 -0.66 -2.20", "Al -1.40 0.80 -2.02", "Al -1.30 0.85 2.25", "O 2.70 -0.46 1.00", "O 1.95 -1.96 -1.23", "O -2.05 2.11 1.10", "O -0.36 -0.56 3.21", "O -3.01 0.85 -1.27", "O 0.21 0.72 -3.34", "Al 1.08 2.19 -2.48", "Al 1.04 -3.33 -0.36", "O -0.62 -3.24 -1.21", "Al 3.42 0.79 -0.34", "Al -1.32 -2.06 -2.60", "O 2.77 2.07 0.97", "O -2.81 -1.99 -1.21", "O 0.31 3.72 0.98", "O 1.92 0.65 3.31", "Al 3.43 -1.95 0.14", "O 0.35 -1.88 -3.48", "O 1.77 3.41 -1.16", "O -0.63 2.33 3.25", "O -2.20 -0.52 -3.37", "O 1.80 -1.87 3.17", "Al -3.64 -0.59 1.81", "Al -3.56 2.12 0.18", "Al 1.05 -3.32 2.29", "O -2.27 -3.38 0.97", "Al -1.34 3.56 1.87", "O 2.50 -3.32 0.97", "Al 3.48 0.81 2.33", "O 2.50 -0.60 -3.41", "Al -1.32 3.59 -2.00", "Al -3.79 -0.65 -2.03", "O 4.14 -0.70 -1.20", "O -2.96 0.67 3.16", "O -2.03 2.11 -3.29"]}, "warnings_in_any_run_including_those_set_aside": {"cutoff_below_recommended": "The cutoff of 420 eV is below the recommended 500 eV.", "neb_end_point": "The last end point is at least 0.867 eV higher than another geometry on the same side of the energy maximum, so the barrier from this end point is underestimated.", "lost_moment": "An atom or the cell lost its initial magnetic moment."}, "run_times": ["a first look at one charge, with several r²SCAN relaxations side by side, in our DFT code (81 atoms): 73 s on 16 vCPUs (AMD EPYC).", "a stretch of the search, which is many r²SCAN relaxations and elastic bands, in our DFT code, 3 runs (81 to 271 atoms): 262 to 1,392 s each on 16 vCPUs (AMD EPYC).", "r²SCAN single point, in our DFT code, 2 runs (81 atoms): 10 to 16 s each on 16 vCPUs (AMD EPYC).", "r²SCAN single point, at the higher cutoff and on the finer mesh, in our DFT code, 2 runs (271 atoms): 37 to 44 s each on 16 vCPUs (AMD EPYC).", "relaxations in r²SCAN and then in HSE06, in our DFT code (81 atoms): 41 s on 16 vCPUs (AMD EPYC).", "elastic bands in r²SCAN and then in HSE06, with their ends' relaxations, in our DFT code (81 atoms): 185 s on 16 vCPUs (AMD EPYC).", "HSE06 single point, in our DFT code (81 atoms): 30 s on 16 vCPUs (AMD EPYC).", "r²SCAN single points that test a closed shell against spin-polarised states, in our DFT code, 3 runs (81 to 271 atoms): 30 to 82 s each on 16 vCPUs (AMD EPYC)."]}